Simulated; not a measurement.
{"formula": "Y2InO4Br", "space_group": "Cmcm", "property": "refractive index and optical absorption", "method": {"name": "r²SCAN by independent particles, moved to HSE06's gap, without excitons, local fields, phonons or spin–orbit coupling", "program": "dft", "known_error": "In our tests on 54 crystals with direct gaps over 1.2 eV, it missed the refractive index measured below the gap by 3% on average, while Abbe numbers were about a quarter too high, and absorption near the edge was often only half the measured."}, "notes": ["The remaining notes are on the crystal's structure and ground state.", "The gap in r²SCAN is typically 20 to 30% too narrow, by our tests."], "structure": {"cell": {"a": 4.032, "b": 11.274, "c": 11.635}, "sites": [["Y", "8f", 0, 0.3199, 0.1013], ["In", "4c", 0, 0.6252, 0.25], ["O", "4c", 0, 0.1914, 0.25], ["O", "4c", 0, 0.4439, 0.25], ["O", "8f", 0, 0.2701, 0.5906], ["Br", "4a", 0, 0, 0]], "relaxed_in": "r²SCAN", "starting_structure": "a calculated one, made by putting other elements into a structure from the Materials Project or the Crystallography Open Database and relaxing it with the learned potential PET-OMat"}, "values": {"refractive_index_at_long_wavelengths": 1.94, "electronic_permittivity": 3.75, "refractive_index_at_589_nm": 1.97, "refractive_index_at_589_nm_by_polarisation": {"along a": 1.98, "along b": 1.98, "along c": 1.97}, "birefringence_at_long_wavelengths": 0.01, "birefringence_at_589_nm": 0.011, "abbe_number": 37, "onset_of_direct_absorption_at_1_per_μm_eV": 4.88, "onset_above_band_gap_eV": 0.16, "onset_of_direct_absorption_at_10_per_μm_eV": 5.61, "direct_absorption_at_589_nm_per_μm": 0, "efficiency_of_an_ideal_solar_cell_0.5_μm_thick_by_direct_absorption_percent": 0.0}, "ground_state": {"method": "r²SCAN", "program": "dft", "energy_above_hull_meV_per_atom": 28, "magnetic_order": "none"}, "notes_on_the_results": {"notes": ["Every transition is moved up by 0.91 eV, which makes the least direct gap 4.75 eV, as in HSE06. The band gap in HSE06 is 4.72 eV, and without phonons nothing is absorbed between the two.", "The transition across r²SCAN's least direct gap, at Γ, is allowed: its Kane energy 2|p|²/m is 1.63 eV, as a mean over polarisations (0.00 along a, 0.00 along b and 4.9 along c).", "Some polarisation reaches 1 per μm at 4.76 eV, and at 5.12 eV all of them do, a spread of 0.36 eV. By axis, it is first reached at 5.12 eV along a, 4.94 eV along b and 4.76 eV along c.", "Up to 12 eV, the mean ε₂, smoothed by 0.1 eV, has a peak of 6.4 at 9.1 eV.", "The onsets share the error of HSE06's gap. In our tests on crystals other than halides to which it gave 4 to 6 eV, HSE06 missed 14 measured band gaps by 0.4 eV on average, nearly always too narrow, and 28 edges of absorption by as much, either way."]}, "run_times": {"this_property": ["HSE06 single point with band energies (16 atoms, 24 k-points, bands at 4 k-points): 12 s on 16 vCPUs (Intel Xeon).", "r²SCAN single point with independent-particle optics (16 atoms, 80 k-points, 40-point k-mesh for the optics, 140 bands, k·p interpolation between the k-points): 62 s on 4 vCPUs (Intel Xeon).", "r²SCAN single point with independent-particle optics (16 atoms, 80 k-points, 1 k-point for the optics, 50 empty bands): 30 s on 4 vCPUs (Intel Xeon).", "Together these used 9.3 vCPU-minutes."]}}